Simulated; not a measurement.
{"formula": "Ba3Lu4O9", "space_group": "R3", "property": "core-level binding energy in X-ray photoemission", "of": {"line": "Ba 3d5/2"}, "method": {"name": "HSE06 without the valence electrons' spin–orbit coupling, with a core electron taken out of one atom in a supercell of 64 atoms, and the valence electrons relaxed (ΔSCF)", "program": "dft", "known_error": "In our tests without moments, this calculation in HSE06 put 15 measured lines of elements past Ti too low by 0.4 to 2.8 eV, and in our runs it put the 3d lines of Ba and Cs about 5 eV below estimates that add r²SCAN's shift to the metal's measured line, so only differences between one element's crystals should be set against measurements."}, "notes": ["The hole leaves the supercell charged. The DFT code adds 0.51 eV for its periodic images, with the electrons' permittivity of 4.0 to 4.1 that it gives in r²SCAN.", "Counted from the valence band's top, an energy tells as much of that top as of the atom's charge, and a spectrum that is counted from the Fermi level would lie higher.", "The sites of Ba are numbered as the structure lists them, and a value without a site is the mean over its atoms.", "The energies are the calculation's own, with no measured line to set their scale. In the supercell, the DFT code's search for a lower state of the electrons was off. Satellites, vibrations and surfaces are left out.", "The remaining notes are on the crystal's structure and ground state.", "The gap in r²SCAN is typically 20 to 30% too narrow, by our tests."], "structure": {"cell": {"a": 5.999, "c": 24.866}, "sites": [["Ba", "3a", 0, 0, 0], ["Ba", "3a", 0, 0, 0.1617], ["Ba", "3a", 0, 0, 0.5829], ["Lu", "3a", 0, 0, 0.2987], ["Lu", "3a", 0, 0, 0.4233], ["Lu", "3a", 0, 0, 0.7373], ["Lu", "3a", 0, 0, 0.8623], ["O", "9b", 0.0009, 0.5412, 0.5808], ["O", "9b", 0.0137, 0.443, 0.0247], ["O", "9b", 0.1134, 0.7646, 0.4683]], "relaxed_in": "r²SCAN", "starting_structure": "a calculated one from the Materials Project"}, "values": {"binding_energy_from_the_valence_band_top_eV": 773.65, "binding_energy_from_the_valence_band_top_by_site_eV": {"Ba1": 773.31, "Ba2": 773.47, "Ba3": 774.17}, "counted_from": "the valence band's top"}, "ground_state": {"method": "r²SCAN", "program": "dft", "energy_above_hull_meV_per_atom": 0, "magnetic_order": "none"}, "notes_on_the_results": {"notes": ["The same calculation in plain r²SCAN gives a mean of 777.40 eV. Part of that difference is the core's own, and alike in all of the element's crystals."]}, "run_times": {"this_property": ["HSE06 single point (16 atoms, 16 k-points): 19 s on 16 vCPUs (AMD EPYC).", "r²SCAN DFPT permittivity and Born charges with their ground state (16 atoms, 49 k-points, 49-point k-mesh for the density and further k-points of its own for the field's response): 20 s on 16 vCPUs (AMD EPYC).", "pydefect, image-charge correction: 2 s on 4 vCPUs (Intel Xeon).", "HSE06 ΔSCF core-level binding energy from a ground state and a spin-polarised core-hole run, 3 runs (64 atoms, 4 k-points): 13 to 27 min each on 16 vCPUs (AMD EPYC), summing to 59 min.", "r²SCAN single point (16 atoms, 16 k-points): 5 s on 4 vCPUs (AMD EPYC).", "r²SCAN ΔSCF core-level binding energy from a ground state and a spin-polarised core-hole run, 3 runs (64 atoms, 4 k-points): 34 to 65 s each on 16 vCPUs (AMD EPYC), summing to 2.6 min.", "Together these used 17 vCPU-hours."]}}